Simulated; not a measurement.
{"formula": "NiIr2", "space_group": "Pnma", "property": "a calculation that gave no result", "of": {"calculation": "the spins' linear response", "settings": {"transition": "Curie", "functional": "r2SCAN"}}, "method": {"name": "the spins' linear response, for the crystal as relaxed in r²SCAN", "program": "dft"}, "notes": ["The remaining notes are on the crystal's structure and ground state.", "r²SCAN can give a metal moments that are too large, or that the real one lacks, and can choose the wrong order."], "caution": "The crystal's structure or ground state is in some doubt; see the notes after the results.", "structure": {"cell": {"a": 5.308, "b": 3.751, "c": 7.936}, "sites": [["Ni", "4c", 0.1247, 0.25, 0.0857], ["Ir", "4c", 0.1217, 0.25, 0.7491], ["Ir", "4c", 0.1336, 0.25, 0.4194]], "relaxed_in": "r²SCAN", "starting_structure": "a calculated one from the Alexandria database"}, "ground_state": {"method": "r²SCAN", "program": "dft", "energy_above_hull_meV_per_atom": 71, "magnetic_order": "ferromagnetic", "kind_of_order_is_decided_in_this_method": false}, "notes_on_the_results": {"notes": ["The calculation in r²SCAN gave no ordering temperature. The response didn't end in the time that it was given, so there are no values.", "The remaining notes are on the crystal's structure and ground state.", "Another structure of this formula, one from Alexandria in space group Immm, lies 63 meV per atom below the crystal.", "The magnetic order is undecided, since the lowest states are too close to rank with confidence."]}, "run_times": {"this_calculation": ["r²SCAN single point (12 atoms, 108 k-points, spin-polarised, light settings): 21 s on 4 vCPUs (Intel Xeon).", "r²SCAN single point with exchange couplings, unfinished (12 atoms, 832 k-points, spin-polarised): 5.0 h on 16 vCPUs (Intel Xeon).", "Together these used 80 vCPU-hours."]}}